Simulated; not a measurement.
{"what": "The passage of one Ga atom through monolayer 1T-SnS₂ with no defect.", "series": ["Metals through monolayer 1T-SnS₂ with no defect (the metal changes)", "Ga through openings in monolayer 1T-SnS₂ (the opening changes)", "Ga through sheets with no defect (the sheet changes)"], "method": "Plane-wave PAW DFT in our DFT code, with a smooth cutoff about 360 eV, Gaussian smearing of 0.01 eV, a dipole correction and a search for lower electronic states at each minimum and top. Structures, and every value that names no other method, are from r²SCAN+rVV10 on Γ alone, at its own lattice constant. The values of HSE06+rVV10, rev-vdW-DF2, RPBE are single points at those structures, and not their own minima or saddles. HSE06's rVV10 has our DFT code's own fitted damping. RPBE has no dispersion. Each value under energies includes the change that r²SCAN+rVV10 gave on a Γ-centred 3×3 k-mesh. The periodic cell is neutral, with one guest, and the sheet free-standing, with no substrate, metal film or field. Energies are static, with no zero-point or thermal terms, and with collinear spin and no spin–orbit coupling.", "search": "The learned potential PET-MAD-S 1.6 proposed the structures: it dropped the atom on up to ten spots of each face (or of one, where they're alike) and put it at 16 random places in the sheet, all within 2.4 Å of the cell's middle, and relaxed 7 ways through, of which 2 had their minima relaxed in DFT. The minima and tops given here were then relaxed in r²SCAN+rVV10, with every atom free and the cell fixed, the tops by a climbing elastic band. The atom was also dropped on any of the usual sites that those lacked in r²SCAN+rVV10 itself. The path is the lowest over all those hops, which may be joined through copies by symmetry. Hops that looked far lower than the highest weren't climbed. No path was tried on which the atom stays behind in place of one of the sheet's, so a lower route may exist. The landings and the path were chosen on the coarser k-mesh. In choosing the deepest minimum, two more within 0.15 eV of the lowest were also compared on the finer one.", "lab_check": "The barriers are unchecked, as we found no measured one for a metal's passage through a known opening. Against related measurements, mostly on supported sheets or bulk crystals, r²SCAN+rVV10 missed two of our marks. Taking a top under the free atom's energy plus 0.3 eV as passable, it gave 4 of 5 reported outcomes (3 of them inferred with DFT's help), but not the only one that was blocked, Au at bilayer silica. For K on graphene it gave a binding 46% (0.46 eV) stronger, and a height just over 7% lower, than those on graphite, against marks of 25% and 7%. It met our marks on 6 bond lengths in graphene's holes (1.2% off on average; 4 are EXAFS fits of N-doped carbon powders) and on adatoms' sites and magnetism (5 of 6 right, but not Co's site).", "known_errors": "The search can miss a lower path or minimum. A second one, with other random starts and twice the effort, moved 5 of 58 random cases' barriers by over 0.1 eV: one down by 0.4 eV (53%), and four up by 8 to 14%. Another learned potential led DFT to a barrier over 0.1 eV lower in 2 of 27 (by 4 to 5%), and to such a deeper minimum in 1 of 28 (by 7% of its binding). Cells about twice as large moved 10 barriers by 0.05 eV on average (1.5% of their mean, but 45% of the smallest), and their binding energies by up to 7%, though the cases that depend most on the k-mesh weren't among them. In 4 cases VASP, on the same structures, differed by up to 0.02 eV in the barrier (at most 8%) and up to 0.13 eV in the binding energy (29% of that one).", "definitions": "A minimum counts if the guest has pulled none of the sheet's atoms from its place, or else only where no other was found. A landing is the lowest such one that an atom dropped from that side relaxed into, which can lie within the sheet, or at which the proposed paths stopped at over 2.0 Å from the middle on that side, if the way from there has the same top. A barrier is the path's top over that landing, so it leaves out the energy to get away again afterwards. The binding energy is the free atom's and the empty sheet's, less that of the deepest minimum that counts, which needn't lie on the path. A height is over the sheet's middle plane, as that lies about the atom. The solid metal is α-Ga. An atom is out of its place if it has lost over half of its bonds or, except at a landing, if the guest has taken its site. Such exchanges weren't searched for, and can lie much deeper.", "empty_sheet": {"cell": "Sn16S32", "unstrained_lattice_constant_A": 3.655, "faces_are_alike": true, "widest_straight_channel_radius_to_the_nuclei_A": 1.21, "cell_moment_muB": {"r²SCAN+rVV10": 0.0, "HSE06+rVV10": 0.0, "rev-vdW-DF2": 0.0, "RPBE": 0.0}, "highest_filled_and_lowest_empty_level_from_the_upper_vacuum_eV": {"r²SCAN+rVV10": [-7.16, -5.14], "HSE06+rVV10": [-7.49, -4.97]}}, "free_atom_moment_muB": {"r²SCAN+rVV10": 1.0, "HSE06+rVV10": 1.0, "rev-vdW-DF2": 1.0, "RPBE": 1.0}, "outcome": "A trap lies on the path, out of which the atom has to climb about 3.5 eV in r²SCAN+rVV10, more than the barrier from above.", "energies": {"barrier_from_above_eV": {"r²SCAN+rVV10": 3.0, "HSE06+rVV10": 2.88, "rev-vdW-DF2": 2.96, "RPBE": 2.96}, "binding_energy_eV": {"r²SCAN+rVV10": 2.25, "HSE06+rVV10": 2.21, "rev-vdW-DF2": 2.41, "RPBE": 1.85}, "top_over_the_free_atom_eV": {"r²SCAN+rVV10": 0.75, "HSE06+rVV10": 0.67, "rev-vdW-DF2": 0.55, "RPBE": 1.11}, "deepest_minimum_over_the_solid_metal_eV": {"r²SCAN+rVV10": 0.78}, "top_over_the_solid_metal_eV": {"r²SCAN+rVV10": 3.78}}, "agreement": {"barrier_from_above": "The 4 functionals span 0.12 eV (4% of r²SCAN+rVV10's value), and agree on the sign.", "binding_energy": "The 4 functionals span 0.56 eV (25% of r²SCAN+rVV10's value), and agree on the sign.", "top_over_the_free_atom": "The 4 functionals span 0.56 eV (75% of r²SCAN+rVV10's value), and agree on the sign."}, "landing_from_above": {"height_A": 3.25, "nearest_neighbours_A": {"S": [2.7, 2.71, 2.71]}, "guest_hirshfeld_moment_muB": 0.08, "guest_bader_charge_e": 0.64, "largest_move_of_a_sheet_atom_A": 0.06, "cell_moment_muB": {"r²SCAN+rVV10": 1.0, "HSE06+rVV10": 1.0, "rev-vdW-DF2": 1.0, "RPBE": 1.0}, "about_the_moments": "On the finer k-mesh r²SCAN+rVV10 gives the cell 0.7 μB, so these moments, and the splitting of any levels, come partly from the coarser one.", "highest_filled_and_lowest_empty_level_from_the_upper_vacuum_eV": {"r²SCAN+rVV10": [-5.12, -5.01], "HSE06+rVV10": [-5.11, -4.83]}}, "top_of_the_path": {"height_A": -0.0, "nearest_neighbours_A": {"S": [2.18, 2.22], "Sn": [2.47]}, "guest_hirshfeld_moment_muB": 0.01, "guest_bader_charge_e": 0.98, "sheet_bonds_opened": ["S–Sn from 2.57 to 4.01 Å", "S–Sn from 2.57 to 3.41 Å", "S–Sn from 2.57 to 3.59 Å", "S–Sn from 2.57 to 3.61 Å", "S–Sn from 2.57 to 3.77 Å", "S–Sn from 2.57 to 3.68 Å"], "largest_move_of_a_sheet_atom_A": 1.69, "cell_moment_muB": {"r²SCAN+rVV10": 1.0, "HSE06+rVV10": 1.0, "rev-vdW-DF2": 1.0, "RPBE": 1.0}, "about_the_moments": "On the finer k-mesh r²SCAN+rVV10 gives the cell 0.26 μB, so these moments, and the splitting of any levels, come partly from the coarser one.", "highest_filled_and_lowest_empty_level_from_the_upper_vacuum_eV": {"r²SCAN+rVV10": [-5.25, -5.15], "HSE06+rVV10": [-5.26, -4.99]}, "energy_of_bending_the_sheet_alone_eV": 6.41}, "lower_minimum_with_an_atom_of_the_sheet_out_of_its_place": {"under_the_deepest_that_counts_eV": 0.68, "height_A": 0.74, "from_the_axis_A": 2.86, "nearest_neighbours_A": {"S": [2.27, 2.27, 2.29, 2.38]}, "sheet_bonds_opened": ["S–Sn from 2.57 to 4.49 Å", "S–Sn from 2.57 to 5.14 Å", "S–Sn from 2.57 to 5.14 Å"]}, "path": {"about": "From above to below, in r²SCAN+rVV10, without the finer mesh. Energies count from the landing from above, and the images' include the smearing's entropy.", "steps": [{"minimum_eV": 0.0, "height_A": 3.25, "nearest_neighbours_A": {"S": [2.7, 2.71, 2.71]}}, {"hop": "not climbed, as it looked far lower than the highest"}, {"minimum_eV": -0.68, "height_A": 0.74, "nearest_neighbours_A": {"S": [2.27, 2.27, 2.29, 2.38]}}, {"hop": "climbed", "top_eV": 2.78, "images_height_A": [0.74, 0.97, 0.99, 0.59, -0.0, -0.49, -0.75, -1.38, -1.99], "images_eV": [-0.68, 0.27, 1.72, 2.11, 2.78, 2.17, 1.43, 1.06, 0.08], "images_cell_moment_muB": [1.0, 1.0, 1.0, 1.0, 1.0, 1.0, 1.0, 1.0, 1.0]}, {"minimum_eV": 0.08, "height_A": -1.99, "nearest_neighbours_A": {"S": [2.27, 2.27, 2.28], "Sn": [2.51]}}, {"hop": "not climbed, as it looked far lower than the highest"}, {"minimum_eV": 0.13, "height_A": -3.36, "nearest_neighbours_A": {"S": [2.7, 2.71, 2.81]}}, {"hop": "not climbed, as it looked far lower than the highest"}, {"minimum_eV": 0.0, "height_A": -3.25, "nearest_neighbours_A": {"S": [2.7, 2.71, 2.71]}}], "higher_paths_tops_eV": [2.84]}, "structures": {"about": "Cartesian positions in Å, from r²SCAN+rVV10, of the guest and of 24 of the sheet's atoms about its way.", "cell": [[14.62, 0.0, 0.0], [-7.31, 12.662, 0.0], [0.0, 0.0, 17.0]], "empty": ["Sn -0.91 1.58 0.00", "S 0.91 0.53 1.46", "S -0.91 -0.53 -1.46", "Sn -2.74 4.75 0.00", "S -0.91 3.69 1.46", "S -2.74 2.64 -1.46", "Sn 0.91 -1.58 0.00", "S 2.74 -2.64 1.46", "S 0.91 -3.69 -1.46", "Sn 2.74 1.58 0.00", "S 2.74 -0.53 -1.46", "Sn 0.91 4.75 0.00", "S 2.74 3.69 1.46", "S 0.91 2.64 -1.46", "S -6.40 0.53 1.46", "S -4.57 -2.64 1.46", "Sn -4.57 1.58 0.00", "S -2.74 0.53 1.46", "S -4.57 -0.53 -1.46", "S -4.57 3.69 1.46", "Sn -0.91 -4.75 0.00", "Sn -2.74 -1.58 0.00", "S -0.91 -2.64 1.46", "S -2.74 -3.69 -1.46"], "landing_from_above": ["Ga -0.92 -0.53 3.24", "Sn -0.91 1.60 -0.04", "S 0.87 0.50 1.48", "S -0.91 -0.53 -1.47", "Sn -2.74 4.76 0.01", "S -0.91 3.67 1.47", "S -2.73 2.65 -1.47", "Sn 0.93 -1.59 -0.04", "S 2.73 -2.63 1.47", "S 0.93 -3.69 -1.47", "Sn 2.78 1.61 -0.02", "S 2.74 -0.54 -1.46", "Sn 0.92 4.76 0.01", "S 2.75 3.71 1.47", "S 0.90 2.65 -1.46", "S -6.41 0.53 1.47", "S -4.55 -2.63 1.47", "Sn -4.61 1.61 -0.03", "S -2.69 0.50 1.48", "S -4.57 -0.54 -1.47", "S -4.58 3.71 1.47", "Sn -0.91 -4.80 -0.03", "Sn -2.76 -1.59 -0.04", "S -0.91 -2.58 1.48", "S -2.76 -3.69 -1.47"], "top_of_the_path": ["Ga -1.85 0.20 0.10", "Sn -0.28 1.79 1.14", "S 1.48 0.48 2.18", "S -1.32 -0.64 -1.88", "Sn -2.73 4.65 0.15", "S -0.79 3.99 1.96", "S -2.70 2.50 -1.17", "Sn 1.17 -1.67 0.53", "S 3.00 -2.76 1.72", "S 1.07 -3.54 -1.33", "Sn 2.94 1.65 0.34", "S 2.58 -0.48 -1.13", "Sn 1.00 4.82 0.23", "S 2.91 3.88 1.66", "S 0.91 2.56 -0.92", "S -6.55 0.42 1.23", "S -4.31 -2.54 0.65", "Sn -4.70 1.69 0.08", "S -3.47 0.18 1.57", "S -5.04 -0.39 -2.12", "S -4.67 3.73 1.59", "Sn -0.86 -4.60 -0.08", "Sn -3.30 -1.92 -1.56", "S -1.01 -2.30 1.30", "S -2.74 -4.15 -2.12"]}, "run_times": ["relaxation with r²SCAN+rVV10 in our DFT code (3 atoms): 7 s on 8 vCPUs (AMD EPYC).", "starting structures, relaxed by the learned potential PET-MAD-S 1.6 (48 atoms): 23 s on 4 vCPUs (AMD EPYC).", "r²SCAN+rVV10 relaxations in our DFT code, with searches for lower electronic states, 10 runs (48 to 49 atoms): 19 to 193 s each on 16 vCPUs (AMD EPYC, Intel Xeon).", "a search for resting places and paths, by the learned potential PET-MAD-S 1.6 (49 atoms): 487 s on 8 vCPUs (AMD EPYC).", "r²SCAN+rVV10 climbing elastic band in our DFT code, with a search for lower electronic states at its top, 2 runs (49 atoms): 411 to 1,117 s each on 16 vCPUs (AMD EPYC, Intel Xeon).", "single points in our DFT code, with searches for lower electronic states, by r²SCAN+rVV10, rev-vdW-DF2, RPBE, 6 runs (1 to 49 atoms): 155 to 677 s each on 16 vCPUs (AMD EPYC, AMD EPYC 9755, Intel Xeon).", "HSE06+rVV10 single point in our DFT code, started from r²SCAN+rVV10's, with searches for lower electronic states, 2 runs (49 atoms): 17 to 20 s each on one H100.", "single points in our DFT code, with searches for lower electronic states, by r²SCAN+rVV10 (48 atoms): 74 s on 16 vCPUs (AMD EPYC).", "HSE06+rVV10 single point in our DFT code, started from r²SCAN+rVV10's, with searches for lower electronic states, 2 runs (1 to 48 atoms): 16 to 25 s each on one H200.", "r²SCAN+rVV10 relaxation of the solid metal in our DFT code (4 atoms): 23 s on 8 vCPUs (AMD EPYC)."]}